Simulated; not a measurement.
{"material": "amorphous Sc₀.₇Al₀.₃O₁.₅ on SiGe₃", "family": "amorphous insulators on silicon, germanium and other cubic channels", "design": {"channel": "SiGe3", "host": "Sc", "guest": "Al", "share": 0.3, "nitrogen": 0}, "what": "one periodic stack of amorphous Sc₀.₇Al₀.₃O₁.₅ and SiGe₃(001), with two interfaces", "formula": "Al16Sc38Ge64O97Si24", "method": "A stack is periodic, with two abrupt interfaces on SiGe₃(001), and has no native oxide, interlayer, hydrogen or fixed charge. The insulator has just enough extra anions to take the electrons of the faces' cut bonds. The channel is an unstrained, ordered cell of eight atoms, and not a random alloy. The insulator was melted and quenched between the faces by the learned potential PET-MAD, with every mass set to 25 u, under restraints that keep the channel whole, its back bonds free of anions, the anions apart and the film unpolarised. Then r²SCAN relaxed it for up to about eight steps at one k-point, with the channel's inner planes held, and lined up the two sides by the potentials at their atoms. The insulator's edges are medians over 6 cells of the glass alone, which PET-MAD quenched and r²SCAN relaxed. They are from PBE0 with 1/ε∞ of exact exchange, in one snapshot of PET-MAD's zero-point and 300 K vibrations. The channel's edges are HSE06's at r²SCAN's lattice, with the valence edge raised as spin–orbit coupling raises r²SCAN's. The code is our DFT code, but for the channel's lattice and spin–orbit shift and the glass's ε∞, which are VASP's.", "check_against_measurements": {"summary": "This method failed its check, against internal photoemission from one group on 12 channels and photoemission from seven groups on silicon. Between channels, a change in the insulator's conduction edge over the channel's valence edge was 0.68 eV off (root mean square), where 0.5 was allowed and predicting no change gives 0.70. A change of insulator was 0.69 eV off for electrons, against 0.64, and 0.87 for holes, against 0.92. Without silica, both were about twice as far off as predicting no change. Against internal photoemission, the conduction edges of insulators other than silica lay 0.5 eV too low on silicon, on average, and 0.5 eV too high on germanium. Barriers for holes were 0.7 eV too high on average, and Al₂O₃'s and HfO₂'s on silicon 0.9 to 2.3 eV too high. Nine of the alloy channels weren't compared, SiGe among them. The channel's gap, which the barrier for electrons subtracts, is unchecked, as are the density, the permittivity and the bonds.", "properties": {}}, "caveats": ["The potential feels no long-range field, and it sets where the ions near the interface end up, and so the interface's dipole. Melting eight pairs again in r²SCAN moved their mean barriers by up to 0.7 eV, and the standard errors leave that out.", "A stack has a gap if r²SCAN gives it over 0.3 eV at its one k-point. The others are averaged in, and the mean is unsound if they are the majority.", "By our own rule, a cell is partly crystallised if its cations' strongest Bragg peak is over half a perfect crystal's. Glassy ones have 0.15 to 0.4 of it, and some lie between.", "The hybrid's gaps of these glasses can miss those of real films by about 2 eV either way. Silica's is 9.9 eV against a measured 8.9 (Afanas'ev and Stesmans, 2000)."], "this_stack": {"electron_barrier_ev": 2.242, "hole_barrier_ev": 3.239, "r2scan_gap_at_one_k_point_ev": 0.805}, "mean_of_all_stacks": {"electron_barrier_ev": 2.578, "hole_barrier_ev": 2.902, "percent_with_a_gap": 90.0}, "partly_crystallised": false, "strongest_bragg_peak_of_the_cations": 0.204, "mean_atom_of_the_channel_faces": {"bonds_to_insulator_anions": 2.125, "bonds_to_insulator_cations": 0.0, "bonds_along_the_face": 0.0, "share_with_under_four_bonds": 0.0}, "largest_force_left_ev_angstrom": 0.109, "quench_ps": 14.7, "structure_from_learned_potential": {"lattice_angstrom": [[11.229, 0.0, 0.0], [0.0, 11.229, 0.0], [0.0, 0.0, 31.19]], "sites_fractional": [["Ge", 0.0325, 0.992, 0.4613], ["Ge", 0.2305, 0.2364, 0.4515], ["Ge", 0.0221, 0.5249, 0.4456], ["Ge", 0.1996, 0.7544, 0.457], ["Ge", 0.5325, 0.0059, 0.4525], ["Ge", 0.7294, 0.2378, 0.454], ["Ge", 0.52, 0.4937, 0.4507], ["Ge", 0.7233, 0.7244, 0.448], ["Ge", 0.3799, 0.1189, 0.4097], ["Ge", 0.3645, 0.6249, 0.4122], ["Ge", 0.8785, 0.112, 0.4142], ["Ge", 0.8745, 0.628, 0.4027], ["Si", 0.1239, 0.3729, 0.4038], ["Si", 0.129, 0.8837, 0.4007], ["Si", 0.6345, 0.3718, 0.4025], ["Si", 0.6254, 0.8713, 0.4022], ["Si", 0.2557, 0.0035, 0.3604], ["Si", 0.2527, 0.498, 0.3622], ["Si", 0.754, 0.9989, 0.3626], ["Si", 0.7519, 0.499, 0.3595], ["Ge", 0.9937, 0.244, 0.3633], ["Ge", 0.002, 0.7563, 0.3594], ["Ge", 0.5, 0.2497, 0.3617], ["Ge", 0.4933, 0.7433, 0.3621], ["Ge", 0.1264, 0.1236, 0.315], ["Ge", 0.3736, 0.3764, 0.315], ["Ge", 0.1264, 0.6236, 0.315], ["Ge", 0.3736, 0.8764, 0.315], ["Ge", 0.6264, 0.1236, 0.315], ["Ge", 0.8736, 0.3764, 0.315], ["Ge", 0.6264, 0.6236, 0.315], ["Ge", 0.8736, 0.8764, 0.315], ["Ge", 0.0014, 0.9986, 0.269], ["Ge", 0.2486, 0.2514, 0.269], ["Ge", 0.0014, 0.4986, 0.269], ["Ge", 0.2486, 0.7514, 0.269], ["Ge", 0.5014, 0.9986, 0.269], ["Ge", 0.7486, 0.2514, 0.269], ["Ge", 0.5014, 0.4986, 0.269], ["Ge", 0.7486, 0.7514, 0.269], ["Ge", 0.3736, 0.1236, 0.224], ["Ge", 0.3736, 0.6236, 0.224], ["Ge", 0.8736, 0.1236, 0.224], ["Ge", 0.8736, 0.6236, 0.224], ["Si", 0.1264, 0.3764, 0.224], ["Si", 0.1264, 0.8764, 0.224], ["Si", 0.6264, 0.3764, 0.224], ["Si", 0.6264, 0.8764, 0.224], ["Si", 0.2486, 0.9986, 0.18], ["Si", 0.2486, 0.4986, 0.18], ["Si", 0.7486, 0.9986, 0.18], ["Si", 0.7486, 0.4986, 0.18], ["Ge", 0.0014, 0.2514, 0.18], ["Ge", 0.0014, 0.7514, 0.18], ["Ge", 0.5014, 0.2514, 0.18], ["Ge", 0.5014, 0.7514, 0.18], ["Ge", 0.1264, 0.1236, 0.135], ["Ge", 0.3736, 0.3764, 0.135], ["Ge", 0.1264, 0.6236, 0.135], ["Ge", 0.3736, 0.8764, 0.135], ["Ge", 0.6264, 0.1236, 0.135], ["Ge", 0.8736, 0.3764, 0.135], ["Ge", 0.6264, 0.6236, 0.135], ["Ge", 0.8736, 0.8764, 0.135], ["Ge", 0.0034, 0.0034, 0.0853], ["Ge", 0.2456, 0.2562, 0.0898], ["Ge", 0.999, 0.5017, 0.0859], ["Ge", 0.2454, 0.759, 0.0857], ["Ge", 0.5019, 0.0015, 0.0885], ["Ge", 0.749, 0.2532, 0.0862], ["Ge", 0.4971, 0.5068, 0.0909], ["Ge", 0.759, 0.7418, 0.0887], ["Ge", 0.3727, 0.1338, 0.0459], ["Ge", 0.3793, 0.6345, 0.0434], ["Ge", 0.8806, 0.1332, 0.0375], ["Ge", 0.8802, 0.6228, 0.0352], ["Si", 0.1324, 0.3857, 0.0427], ["Si", 0.1356, 0.8917, 0.0365], ["Si", 0.6239, 0.392, 0.047], ["Si", 0.6453, 0.8824, 0.0498], ["Si", 0.2469, 0.0426, 0.9946], ["Si", 0.2716, 0.4959, 0.0011], ["Si", 0.7739, 0.9787, 0.001], ["Si", 0.7177, 0.5206, 0.9967], ["Ge", 0.035, 0.2462, 0.9911], ["Ge", 0.9911, 0.7828, 0.9894], ["Ge", 0.4796, 0.2853, 0.0044], ["Ge", 0.5337, 0.7533, 0.0038], ["Sc", 0.459, 0.008, 0.7834], ["Al", 0.8796, 0.5849, 0.8459], ["O", 0.2594, 0.2811, 0.6885], ["O", 0.9543, 0.9178, 0.7471], ["O", 0.6405, 0.6413, 0.9913], ["O", 0.9303, 0.6682, 0.7436], ["O", 0.0572, 0.1139, 0.7746], ["Sc", 0.8986, 0.8709, 0.8924], ["Sc", 0.9377, 0.9833, 0.6313], ["O", 0.1419, 0.6085, 0.4684], ["O", 0.4839, 0.1652, 0.736], ["O", 0.6951, 0.2953, 0.7165], ["Sc", 0.1078, 0.1619, 0.5403], ["O", 0.8428, 0.7057, 0.8792], ["O", 0.9423, 0.4962, 0.4942], ["Al", 0.6717, 0.3943, 0.7613], ["Al", 0.7789, 0.6411, 0.7522], ["O", 0.5535, 0.9596, 0.7253], ["O", 0.1457, 0.4888, 0.8878], ["Sc", 0.2185, 0.9139, 0.6299], ["Sc", 0.1364, 0.197, 0.6458], ["Al", 0.0071, 0.4377, 0.5412], ["O", 0.8926, 0.4444, 0.8725], ["O", 0.8366, 0.6307, 0.6562], ["O", 0.2315, 0.2544, 0.5937], ["Sc", 0.1084, 0.9981, 0.7223], ["Al", 0.3296, 0.7397, 0.5458], ["O", 0.7197, 0.0871, 0.6796], ["O", 0.5106, 0.1396, 0.8244], ["O", 0.599, 0.9275, 0.8149], ["O", 0.7013, 0.7769, 0.7437], ["Al", 0.0306, 0.3859, 0.8883], ["Sc", 0.7845, 0.9388, 0.7253], ["Sc", 0.8027, 0.2931, 0.5719], ["O", 0.7781, 0.3585, 0.7977], ["O", 0.8863, 0.4883, 0.5727], ["O", 0.8446, 0.868, 0.6701], ["O", 0.2253, 0.2939, 0.5055], ["Sc", 0.6969, 0.7851, 0.8368], ["O", 0.3067, 0.9467, 0.7366], ["Sc", 0.6422, 0.0945, 0.6169], ["O", 0.3429, 0.8885, 0.8126], ["Sc", 0.8536, 0.2234, 0.6721], ["O", 0.032, 0.7659, 0.9344], ["O", 0.759, 0.1307, 0.8491], ["Al", 0.5865, 0.4024, 0.9263], ["Sc", 0.2074, 0.6095, 0.6116], ["O", 0.0181, 0.3416, 0.6613], ["O", 0.7689, 0.7641, 0.5006], ["O", 0.685, 0.6816, 0.5724], ["O", 0.9931, 0.1037, 0.6787], ["O", 0.1043, 0.8279, 0.849], ["O", 0.4701, 0.7697, 0.5722], ["Sc", 0.45, 0.5757, 0.8085], ["Sc", 0.1576, 0.4337, 0.6931], ["O", 0.6728, 0.0226, 0.9686], ["O", 0.3421, 0.5852, 0.5587], ["Sc", 0.0016, 0.7908, 0.7931], ["Sc", 0.0416, 0.8755, 0.5505], ["O", 0.7202, 0.4507, 0.9519], ["O", 0.9737, 0.034, 0.8788], ["O", 0.2954, 0.5064, 0.731], ["Al", 0.4606, 0.8, 0.6289], ["O", 0.7089, 0.9029, 0.8905], ["O", 0.0257, 0.2891, 0.935], ["O", 0.5207, 0.4077, 0.7812], ["O", 0.548, 0.5647, 0.6399], ["O", 0.0825, 0.872, 0.6675], ["O", 0.6569, 0.4612, 0.556], ["O", 0.9833, 0.2826, 0.5476], ["O", 0.6693, 0.9278, 0.5944], ["Sc", 0.128, 0.2685, 0.7915], ["O", 0.4755, 0.5173, 0.9281], ["O", 0.5226, 0.8088, 0.9482], ["Sc", 0.4016, 0.0473, 0.6883], ["Al", 0.6222, 0.0488, 0.851], ["Sc", 0.1002, 0.1308, 0.8961], ["O", 0.5419, 0.2716, 0.9538], ["Sc", 0.1563, 0.5786, 0.7772], ["O", 0.518, 0.0345, 0.8973], ["O", 0.4798, 0.4025, 0.496], ["O", 0.3455, 0.2517, 0.8945], ["O", 0.136, 0.1221, 0.9726], ["Al", 0.5774, 0.3347, 0.5365], ["O", 0.4395, 0.7224, 0.7381], ["O", 0.0941, 0.415, 0.7558], ["O", 0.3131, 0.7842, 0.4939], ["O", 0.3463, 0.0308, 0.9579], ["O", 0.9144, 0.8376, 0.5905], ["O", 0.542, 0.6841, 0.8499], ["O", 0.381, 0.4719, 0.8528], ["Sc", 0.9769, 0.7333, 0.6866], ["Sc", 0.1305, 0.6752, 0.8882], ["O", 0.7592, 0.085, 0.7613], ["O", 0.0995, 0.0238, 0.5929], ["O", 0.0756, 0.5896, 0.6595], ["Sc", 0.5249, 0.5657, 0.579], ["O", 0.5318, 0.9293, 0.5009], ["O", 0.2351, 0.5578, 0.957], ["O", 0.8628, 0.8837, 0.8235], ["Sc", 0.8909, 0.0576, 0.8083], ["O", 0.605, 0.3526, 0.8735], ["Al", 0.6423, 0.1445, 0.726], ["O", 0.2243, 0.059, 0.6707], ["O", 0.4823, 0.3973, 0.6867], ["O", 0.144, 0.1118, 0.4731], ["Sc", 0.291, 0.4026, 0.5507], ["O", 0.2498, 0.0282, 0.8806], ["O", 0.3349, 0.712, 0.6458], ["O", 0.7852, 0.368, 0.6376], ["O", 0.2884, 0.4787, 0.6429], ["O", 0.6379, 0.2184, 0.5704], ["O", 0.7679, 0.623, 0.8078], ["O", 0.0264, 0.6189, 0.8251], ["O", 0.9904, 0.0257, 0.5177], ["O", 0.5861, 0.7847, 0.6626], ["O", 0.151, 0.7569, 0.7537], ["Al", 0.5624, 0.8042, 0.7184], ["Sc", 0.3124, 0.431, 0.9111], ["Sc", 0.4003, 0.575, 0.6838], ["Sc", 0.3908, 0.3088, 0.6357], ["O", 0.2978, 0.6565, 0.8025], ["Sc", 0.6518, 0.4474, 0.6718], ["Sc", 0.9278, 0.4919, 0.6352], ["O", 0.8712, 0.8927, 0.975], ["O", 0.6139, 0.1353, 0.4683], ["O", 0.6951, 0.5251, 0.7292], ["O", 0.2937, 0.756, 0.892], ["Sc", 0.3898, 0.3271, 0.7385], ["Al", 0.6022, 0.9385, 0.9296], ["O", 0.2004, 0.7876, 0.5766], ["Sc", 0.7667, 0.3101, 0.8547], ["Sc", 0.7522, 0.7712, 0.6256], ["O", 0.8398, 0.1447, 0.612], ["O", 0.3049, 0.2744, 0.7925], ["Sc", 0.7698, 0.577, 0.5296], ["O", 0.1323, 0.4894, 0.5676], ["O", 0.0681, 0.2662, 0.8532], ["O", 0.3489, 0.3767, 0.9865], ["Sc", 0.6306, 0.8412, 0.5412], ["O", 0.0732, 0.8368, 0.4871], ["O", 0.397, 0.9382, 0.6362], ["O", 0.4534, 0.3745, 0.578], ["Al", 0.3062, 0.7969, 0.7656], ["Sc", 0.4546, 0.6818, 0.9043], ["O", 0.6385, 0.5955, 0.4731], ["Al", 0.3755, 0.0984, 0.9071], ["O", 0.4887, 0.162, 0.6451], ["Sc", 0.4445, 0.302, 0.8372], ["Al", 0.2516, 0.8818, 0.8579], ["O", 0.7326, 0.313, 0.5042]]}, "structure_after_r2scan": {"lattice_angstrom": [[11.229, 0.0, 0.0], [0.0, 11.229, 0.0], [0.0, 0.0, 31.19]], "sites_fractional": [["Ge", 0.0225, 0.9885, 0.4588], ["Ge", 0.2186, 0.2337, 0.4508], ["Ge", 0.0122, 0.5222, 0.4442], ["Ge", 0.189, 0.7517, 0.4547], ["Ge", 0.524, 0.0065, 0.45], ["Ge", 0.7199, 0.2372, 0.4526], ["Ge", 0.5105, 0.4899, 0.4475], ["Ge", 0.7165, 0.723, 0.4469], ["Ge", 0.3726, 0.121, 0.4097], ["Ge", 0.3581, 0.6253, 0.4123], ["Ge", 0.8707, 0.1095, 0.4149], ["Ge", 0.8697, 0.6294, 0.4019], ["Si", 0.1182, 0.372, 0.4034], ["Si", 0.1249, 0.8858, 0.3998], ["Si", 0.6303, 0.3717, 0.4011], ["Si", 0.6197, 0.8706, 0.4017], ["Si", 0.2541, 0.0029, 0.3595], ["Si", 0.2509, 0.497, 0.3618], ["Si", 0.7508, 0.9962, 0.362], ["Si", 0.7499, 0.4979, 0.3587], ["Ge", 0.9909, 0.2407, 0.363], ["Ge", 0.0006, 0.7554, 0.3586], ["Ge", 0.4975, 0.2474, 0.3609], ["Ge", 0.4899, 0.7403, 0.3614], ["Ge", 0.1264, 0.1236, 0.315], ["Ge", 0.3736, 0.3764, 0.315], ["Ge", 0.1264, 0.6236, 0.315], ["Ge", 0.3736, 0.8764, 0.315], ["Ge", 0.6264, 0.1236, 0.315], ["Ge", 0.8736, 0.3764, 0.315], ["Ge", 0.6264, 0.6236, 0.315], ["Ge", 0.8736, 0.8764, 0.315], ["Ge", 0.0014, 0.9986, 0.269], ["Ge", 0.2486, 0.2514, 0.269], ["Ge", 0.0014, 0.4986, 0.269], ["Ge", 0.2486, 0.7514, 0.269], ["Ge", 0.5014, 0.9986, 0.269], ["Ge", 0.7486, 0.2514, 0.269], ["Ge", 0.5014, 0.4986, 0.269], ["Ge", 0.7486, 0.7514, 0.269], ["Ge", 0.3736, 0.1236, 0.224], ["Ge", 0.3736, 0.6236, 0.224], ["Ge", 0.8736, 0.1236, 0.224], ["Ge", 0.8736, 0.6236, 0.224], ["Si", 0.1264, 0.3764, 0.224], ["Si", 0.1264, 0.8764, 0.224], ["Si", 0.6264, 0.3764, 0.224], ["Si", 0.6264, 0.8764, 0.224], ["Si", 0.2486, 0.9986, 0.18], ["Si", 0.2486, 0.4986, 0.18], ["Si", 0.7486, 0.9986, 0.18], ["Si", 0.7486, 0.4986, 0.18], ["Ge", 0.0014, 0.2514, 0.18], ["Ge", 0.0014, 0.7514, 0.18], ["Ge", 0.5014, 0.2514, 0.18], ["Ge", 0.5014, 0.7514, 0.18], ["Ge", 0.1264, 0.1236, 0.135], ["Ge", 0.3736, 0.3764, 0.135], ["Ge", 0.1264, 0.6236, 0.135], ["Ge", 0.3736, 0.8764, 0.135], ["Ge", 0.6264, 0.1236, 0.135], ["Ge", 0.8736, 0.3764, 0.135], ["Ge", 0.6264, 0.6236, 0.135], ["Ge", 0.8736, 0.8764, 0.135], ["Ge", 0.0025, 0.0033, 0.0859], ["Ge", 0.2457, 0.256, 0.0897], ["Ge", 0.9971, 0.5004, 0.0866], ["Ge", 0.2454, 0.7566, 0.0867], ["Ge", 0.5007, 0.0011, 0.0896], ["Ge", 0.7486, 0.2527, 0.0866], ["Ge", 0.4972, 0.5057, 0.091], ["Ge", 0.7572, 0.7406, 0.0893], ["Ge", 0.3712, 0.1293, 0.0459], ["Ge", 0.3761, 0.631, 0.0432], ["Ge", 0.8769, 0.13, 0.0375], ["Ge", 0.8716, 0.6155, 0.0359], ["Si", 0.129, 0.3846, 0.0425], ["Si", 0.1318, 0.8864, 0.0379], ["Si", 0.6192, 0.3864, 0.0465], ["Si", 0.6415, 0.8807, 0.051], ["Si", 0.2431, 0.0344, 0.9966], ["Si", 0.2678, 0.4927, 0.0002], ["Si", 0.7695, 0.9744, 0.002], ["Si", 0.709, 0.5138, 0.9957], ["Ge", 0.0319, 0.2409, 0.9927], ["Ge", 0.9825, 0.7755, 0.9953], ["Ge", 0.4733, 0.2812, 0.004], ["Ge", 0.5336, 0.7481, 0.0061], ["Sc", 0.4455, 0.9834, 0.7828], ["Al", 0.8683, 0.563, 0.8434], ["O", 0.2398, 0.266, 0.6859], ["O", 0.9235, 0.9063, 0.7473], ["O", 0.6308, 0.6333, 0.9877], ["O", 0.9056, 0.6603, 0.7403], ["O", 0.0341, 0.0993, 0.7726], ["Sc", 0.9006, 0.8499, 0.8939], ["Sc", 0.9099, 0.9736, 0.6268], ["O", 0.1313, 0.6062, 0.4669], ["O", 0.4616, 0.1501, 0.7339], ["O", 0.6732, 0.2793, 0.7142], ["Sc", 0.0929, 0.1542, 0.5386], ["O", 0.8413, 0.6829, 0.8778], ["O", 0.9288, 0.4912, 0.4919], ["Al", 0.6539, 0.3766, 0.7596], ["Al", 0.7572, 0.6272, 0.7512], ["O", 0.5395, 0.9446, 0.7234], ["O", 0.133, 0.4729, 0.8895], ["Sc", 0.1915, 0.9008, 0.6296], ["Sc", 0.1133, 0.1809, 0.6444], ["Al", 0.9846, 0.4271, 0.5389], ["O", 0.8815, 0.4225, 0.8702], ["O", 0.815, 0.6166, 0.6513], ["O", 0.2086, 0.2417, 0.5926], ["Sc", 0.0744, 0.9843, 0.7202], ["Al", 0.3052, 0.7308, 0.5451], ["O", 0.6951, 0.074, 0.6755], ["O", 0.497, 0.1185, 0.8222], ["O", 0.5909, 0.9063, 0.8156], ["O", 0.6788, 0.7585, 0.7384], ["Al", 0.0192, 0.3678, 0.8884], ["Sc", 0.7553, 0.9218, 0.7205], ["Sc", 0.7829, 0.2809, 0.5688], ["O", 0.7613, 0.3415, 0.7957], ["O", 0.8608, 0.4731, 0.5696], ["O", 0.8223, 0.8552, 0.6663], ["O", 0.2085, 0.2918, 0.5048], ["Sc", 0.6906, 0.7665, 0.8415], ["O", 0.2977, 0.9287, 0.7367], ["Sc", 0.6171, 0.0842, 0.6136], ["O", 0.3284, 0.8652, 0.8126], ["Sc", 0.8296, 0.2101, 0.6699], ["O", 0.0225, 0.7466, 0.941], ["O", 0.7495, 0.1095, 0.8458], ["Al", 0.5806, 0.3883, 0.9249], ["Sc", 0.1833, 0.599, 0.6111], ["O", 0.996, 0.3245, 0.6594], ["O", 0.7535, 0.7598, 0.5005], ["O", 0.6598, 0.6725, 0.5693], ["O", 0.9663, 0.0873, 0.6769], ["O", 0.0927, 0.7956, 0.8547], ["O", 0.4464, 0.7618, 0.5703], ["Sc", 0.4469, 0.5545, 0.8141], ["Sc", 0.1356, 0.4174, 0.6917], ["O", 0.6729, 0.0172, 0.9676], ["O", 0.3176, 0.5764, 0.5575], ["Sc", 0.9856, 0.7656, 0.7939], ["Sc", 0.0221, 0.8659, 0.5468], ["O", 0.7118, 0.442, 0.951], ["O", 0.9745, 0.0108, 0.8944], ["O", 0.2742, 0.489, 0.7277], ["Al", 0.4354, 0.7911, 0.6266], ["O", 0.7068, 0.8789, 0.8935], ["O", 0.0188, 0.2785, 0.9366], ["O", 0.504, 0.391, 0.7806], ["O", 0.5282, 0.553, 0.6388], ["O", 0.0596, 0.8543, 0.668], ["O", 0.6317, 0.4555, 0.5542], ["O", 0.9646, 0.2722, 0.5452], ["O", 0.6507, 0.9192, 0.591], ["Sc", 0.1107, 0.2505, 0.792], ["O", 0.4666, 0.499, 0.9266], ["O", 0.5148, 0.8057, 0.9512], ["Sc", 0.3751, 0.0333, 0.6885], ["Al", 0.6107, 0.0328, 0.8491], ["Sc", 0.0982, 0.1155, 0.9003], ["O", 0.533, 0.2608, 0.9533], ["Sc", 0.1505, 0.5576, 0.7779], ["O", 0.514, 0.0193, 0.8969], ["O", 0.4686, 0.3958, 0.4916], ["O", 0.3347, 0.2296, 0.8944], ["O", 0.1358, 0.1196, 0.9757], ["Al", 0.5551, 0.3289, 0.5344], ["O", 0.4171, 0.7085, 0.7313], ["O", 0.081, 0.3945, 0.7553], ["O", 0.2925, 0.7862, 0.4947], ["O", 0.3361, 0.016, 0.9582], ["O", 0.8942, 0.8279, 0.5871], ["O", 0.5349, 0.6665, 0.8552], ["O", 0.3655, 0.4463, 0.8529], ["Sc", 0.9499, 0.7158, 0.683], ["Sc", 0.1316, 0.6557, 0.9011], ["O", 0.7348, 0.0694, 0.757], ["O", 0.0765, 0.0144, 0.5934], ["O", 0.0528, 0.5729, 0.6583], ["Sc", 0.5015, 0.5582, 0.5777], ["O", 0.5167, 0.9284, 0.4982], ["O", 0.2325, 0.5557, 0.9555], ["O", 0.8599, 0.8702, 0.826], ["Sc", 0.8686, 0.0354, 0.7992], ["O", 0.5955, 0.3342, 0.8722], ["Al", 0.6177, 0.1287, 0.7222], ["O", 0.1973, 0.0433, 0.6722], ["O", 0.4615, 0.3834, 0.6849], ["O", 0.1356, 0.1069, 0.4719], ["Sc", 0.2643, 0.3945, 0.5525], ["O", 0.2431, 0.0059, 0.8803], ["O", 0.3136, 0.6986, 0.6432], ["O", 0.764, 0.3559, 0.6359], ["O", 0.2668, 0.4649, 0.6399], ["O", 0.6157, 0.2109, 0.5675], ["O", 0.7512, 0.6098, 0.807], ["O", 0.0062, 0.5919, 0.8168], ["O", 0.9803, 0.0211, 0.516], ["O", 0.5645, 0.7775, 0.658], ["O", 0.1365, 0.7386, 0.7568], ["Al", 0.5409, 0.7892, 0.7139], ["Sc", 0.3038, 0.4103, 0.9115], ["Sc", 0.3796, 0.5616, 0.6816], ["Sc", 0.3692, 0.2948, 0.6341], ["O", 0.2989, 0.633, 0.7994], ["Sc", 0.6314, 0.4353, 0.6702], ["Sc", 0.9077, 0.476, 0.6318], ["O", 0.8643, 0.8812, 0.9795], ["O", 0.6036, 0.1361, 0.4664], ["O", 0.6774, 0.5083, 0.7282], ["O", 0.2913, 0.7394, 0.8946], ["Sc", 0.3691, 0.3146, 0.737], ["Al", 0.6012, 0.9283, 0.9306], ["O", 0.1753, 0.777, 0.5758], ["Sc", 0.7563, 0.2893, 0.8526], ["Sc", 0.7284, 0.759, 0.6219], ["O", 0.8173, 0.1337, 0.6091], ["O", 0.2878, 0.2585, 0.7916], ["Sc", 0.7472, 0.5663, 0.5267], ["O", 0.1041, 0.4801, 0.5683], ["O", 0.0583, 0.2464, 0.8544], ["O", 0.3407, 0.3709, 0.9852], ["Sc", 0.6084, 0.8329, 0.5381], ["O", 0.0516, 0.8311, 0.4832], ["O", 0.3694, 0.9269, 0.6354], ["O", 0.4304, 0.3644, 0.5756], ["Al", 0.2926, 0.7775, 0.7646], ["Sc", 0.4513, 0.6704, 0.9103], ["O", 0.6295, 0.5917, 0.47], ["Al", 0.3677, 0.0761, 0.9067], ["O", 0.465, 0.1473, 0.6428], ["Sc", 0.4284, 0.2793, 0.8361], ["Al", 0.2395, 0.8577, 0.8591], ["O", 0.7219, 0.3109, 0.5034]]}, "definitions": "The barrier for holes is the channel's valence edge less the insulator's, and that for electrons is the insulator's conduction edge less the channel's. By our own rule, the glass's valence edge passes over one filled level for every 20 anions, which in oxides usually puts it 0.2 to 0.7 eV under the highest, and with nitrogen can put it further. Its conduction edge passes over up to as many empty levels that are spread over fewer than ten atoms.", "run_times": ["r²SCAN and HSE06 on the channel's crystal in our DFT code (8 atoms): 227 s on 16 vCPUs (AMD EPYC).", "melt, quench and vibrations of the glass with PET-MAD, 6 runs (110 atoms): 3,512 to 3,776 s each on 4 vCPUs (AMD EPYC).", "r²SCAN relaxation of the glass in our DFT code, 6 runs (110 atoms): 151 to 468 s each on 16 vCPUs (AMD EPYC).", "levels of the glass in our DFT code, once with HSE06 and twice with dielectric-dependent PBE0, 6 runs (110 atoms): 297 to 659 s each on 16 vCPUs (AMD EPYC, Intel Xeon).", "melt and quench of the insulator on the channel with PET-MAD, 10 runs (239 atoms): 476 to 1,317 s each on 16 vCPUs (AMD EPYC, Intel Xeon).", "r²SCAN relaxation of the stack in our DFT code, 10 runs (239 atoms): 188 to 323 s each on 16 vCPUs (AMD EPYC, Intel Xeon)."]}